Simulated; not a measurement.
{"formula": "Cr2P5O15", "space_group": "P2/c", "property": "magnetic ground state among collinear orders", "method": {"name": "r²SCAN+U (U = 1 eV on Cr)", "program": "dft", "known_error": "On oxides and halides with a U in our tests, it told rightly whether a magnet has a net moment or is an antiferromagnet in 158 of 184, missed measured ordered moments by 0.3 μB on average, and gave an order to 10 of 11 that really have none. Its competing phases and elements may have used any of our builds. Put on one zero, their energies agreed within 0.13 meV per atom in nine of ten, but about one magnetic run in fifty ended in another state."}, "notes": ["The moments are spins alone, and a site's is that within a sphere whose radius is about 0.4 of its atom's shortest bond.", "In our tests on oxides, the gap in r²SCAN with a U missed measured ones by 0.5 eV on average, and was about as often too wide as too narrow."], "caution": "Some of these results are doubtful; see the notes after them.", "values": {"magnetic_order": "ferromagnetic", "kind_of_order_is_decided_in_this_method": false, "net_moment_μB_per_formula_unit": 7.0, "magnetisation_T": 0.3, "site_moments_μB": {"Cr": 2.8}, "list_of_orders": [{"order": "parallel spins", "energy_meV_per_magnetic_atom": 0}, {"order": "spins opposed in none of the Cr–Cr pairs at 3.60 Å, all at 4.88 Å, none at 5.24 Å and all at 5.68 Å", "energy_meV_per_magnetic_atom": 0.5}, {"order": "spins opposed in none of the Cr–Cr pairs at 3.60 Å, all at 4.88 Å, none at 5.24 Å and none at 5.68 Å", "energy_meV_per_magnetic_atom": 0.6}, {"order": "spins opposed in none of the Cr–Cr pairs at 3.60 Å, none at 4.88 Å, none at 5.24 Å and all at 5.68 Å", "energy_meV_per_magnetic_atom": 0.8}, {"order": "spins opposed in all of the Cr–Cr pairs at 3.60 Å, none at 4.88 Å, none at 5.24 Å and none at 5.68 Å", "energy_meV_per_magnetic_atom": 79}]}, "structure": {"cell": {"a": 5.24, "b": 8.064, "c": 13.344, "beta": 106.52}, "sites": [["Cr", "4g", 0.0767, 0.2083, 0.4694], ["P", "2e", 0, 0.4324, 0.25], ["P", "4g", 0.3522, 0.3235, 0.893], ["P", "4g", 0.5074, -0.0149, 0.8591], ["O", "2f", 0.5, 1.0934, 0.25], ["O", "4g", 0.069, 0.3421, 0.1641], ["O", "4g", 0.1548, 0.3022, 0.9523], ["O", "4g", 0.2466, 0.4454, 0.7972], ["O", "4g", 0.2015, 0.0112, 0.582], ["O", "4g", 0.3574, 0.1549, 0.8267], ["O", "4g", 0.3541, 0.1246, 0.4091], ["O", "4g", 0.3669, 0.3662, 0.5518]], "relaxed_in": "r²SCAN+U (U = 1 eV on Cr)", "starting_structure": "a calculated one from the Materials Project"}, "ground_state": {"method": "r²SCAN+U", "program": "dft", "energy_above_hull_meV_per_atom": 61}, "notes_on_the_results": {"notes": ["By their coarse meshes of k-points, the list's energies can be several meV off.", "The crystal's relaxation moved far from the starting structure.", "The magnetic order is undecided, since the lowest states are too close to rank with confidence. One of them has opposed spins and no net moment, and the values are for another.", "This is the lowest state found from 19 collinear starts. The list's distances and energies, per Cr, are from rougher runs with fewer k-points, on the structure relaxed from parallel spins. With the full k-points, and relaxed only where that promised a gain, the best other state lies 0.5 meV per Cr higher. In the rougher runs, an opposed order at +0.8 meV per Cr has a gap in r²SCAN+U that is 0.10 eV wider than parallel spins'. The list leaves out further states, from +1.3 up.", "The electrons with a U may settle in several states, and this is the lowest that a search found in this cell."]}}